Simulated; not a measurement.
{"formula": "Li2MnGeSe4", "space_group": "Pmn2_1", "property": "refractive index and optical absorption", "method": {"name": "r²SCAN by independent particles, moved to HSE06's gap, without excitons, local fields, phonons or spin–orbit coupling", "program": "dft", "known_error": "We have no test on magnets, and in our tests on 54 other crystals with direct gaps over 1.2 eV, it missed the refractive index measured below the gap by 3% on average."}, "notes": ["In a magnet one shift for all transitions is crude, and those within an ion's own shell, which colour many such crystals, are missing.", "The onsets share the error of HSE06's gap. In our tests on eight chalcogenides of divalent manganese, HSE06 missed the measured gap by 0.3 eV on average, and was about 1 eV too narrow in the one oxide.", "The remaining notes are on the crystal's structure and ground state.", "The crystal lies 5 meV per atom above another structure of this formula, one built by analogy with a form of Li₂ZnGeSe₄, in space group Pc.", "r²SCAN can choose the wrong magnetic order, or give one to a crystal that really has none."], "caution": "Some of these results are doubtful; see the notes after them.", "structure": {"cell": {"a": 8.031, "b": 7.179, "c": 6.662}, "sites": [["Li", "4b", 0.2458, 0.1721, 0], ["Mn", "2a", 0, 0.3498, 0.4944], ["Ge", "2a", 0, 0.6676, 0.9992], ["Se", "2a", 0, 0.3596, 0.877], ["Se", "2a", 0, 0.6761, 0.3543], ["Se", "4b", 0.2387, 0.8302, 0.8831]], "relaxed_in": "r²SCAN", "starting_structure": "a calculated one from the Alexandria database"}, "values": {"refractive_index_at_long_wavelengths": 2.3, "electronic_permittivity": 5.28, "refractive_index_at_589_nm": 2.46, "refractive_index_at_589_nm_by_polarisation": {"along a": 2.49, "along b": 2.42, "along c": 2.47}, "birefringence_at_long_wavelengths": 0.033, "birefringence_at_589_nm": 0.063, "abbe_number": null, "onset_of_direct_absorption_at_1_per_μm_eV": 2.69, "onset_above_band_gap_eV": 0.07, "onset_of_direct_absorption_at_10_per_μm_eV": 2.85, "direct_absorption_at_589_nm_per_μm": 0, "efficiency_of_an_ideal_solar_cell_0.5_μm_thick_by_direct_absorption_percent": 8.9}, "ground_state": {"method": "r²SCAN", "program": "dft", "energy_above_hull_meV_per_atom": 5, "magnetic_order": "antiferromagnetic"}, "notes_on_the_results": {"notes": ["Every transition is moved up by 0.71 eV, which makes the least direct gap 2.65 eV, as in HSE06. The band gap in HSE06 is 2.62 eV, and without phonons nothing is absorbed between the two.", "The transition across r²SCAN's least direct gap is weak: its Kane energy 2|p|²/m is 0.86 eV, as a mean over polarisations (0.00 along a, 0.00 along b and 2.6 along c). The first transition at that point whose mean Kane energy is 1 eV or more lies 0.07 eV higher.", "Some polarisation reaches 1 per μm at 2.66 eV, and at 2.75 eV all of them do, a spread of 0.09 eV. By axis, it is first reached at 2.69 eV along a, 2.75 eV along b and 2.66 eV along c.", "Up to 10 eV, the mean ε₂, smoothed by 0.1 eV, has a peak of 7.4 at 6.3 eV.", "The mean index rises by 0.1968 from 656 to 486 nm, for an Abbe number of 7.4, which doesn't count, since the crystal absorbs at or near those wavelengths.", "Sunlight (AM1.5G) offers 4.9 mA/cm² above the band gap of 2.62 eV, of which a film 500 nm thick on a mirror, with no reflection at its front, absorbs 4.2. With only the radiative loss of a perfect absorber with that gap, a film's efficiency would be 8.9%.", "The order of its spins splits polarisations that the given structure makes alike, so the spread of the onsets is unsure, and the birefringence may owe something to that order.", "The remaining notes are on the crystal's structure and ground state.", "Without a U, the gap in r²SCAN of a compound with moments on an open d shell can be several times too narrow."]}, "run_times": {"this_property": ["HSE06 single point with band energies (32 atoms, 12 k-points, bands at 6 k-points, spin-polarised): 4.6 min on 32 vCPUs (Intel Xeon).", "r²SCAN single point with independent-particle optics (32 atoms, 54 k-points, 359 bands, k·p interpolation between the k-points, spin-polarised): 2.8 min on 16 vCPUs (AMD EPYC).", "r²SCAN single point with independent-particle optics (32 atoms, 54 k-points, 1 k-point for the optics, 75 empty bands, spin-polarised): 2.5 min on 16 vCPUs (Intel Xeon).", "Together these used 3.8 vCPU-hours."]}}